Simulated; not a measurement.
{"formula": "Y3NiIr", "space_group": "C2/m", "property": "electric field gradients and quadrupole couplings", "method": {"name": "r²SCAN", "program": "our DFT code", "known_error": "These runs use's own PAW data, which differ from the ground state's."}, "notes": ["The gradients are for atoms at rest. Vzz is the tensor's principal value of largest size. A coupling is the size of eQVzz/h, for the isotope's tabulated quadrupole moment Q (Stone, IAEA, INDC(NDS)-0833, 2021). A site's number counts its element's sites in the structure's order.", "Spin–orbit coupling is left out, which can move the gradients at and beside Ir. In our tests it moved some heavy elements' by next to nothing, and Bi's in Bi₂Se₃ by over half."], "caution": "Some of these results are doubtful; see the notes after them.", "structure": {"cell": {"a": 13.368, "b": 3.94, "c": 9.239, "beta": 108.33}, "sites": [["Y", "4i", 0.1028, 0, 0.1827], ["Y", "4i", 0.3603, 0, 0.1235], ["Y", "4i", 0.3662, 0, 0.4983], ["Ni", "4i", 0.0328, 0, 0.6398], ["Ir", "4i", 0.2427, 0, 0.7445]], "relaxed_in": "r²SCAN", "starting_structure": "a calculated one, made by putting other elements into a structure from the Materials Project or the Crystallography Open Database and relaxing it with the learned potential PET-OMat"}, "values": {"sites": {"Y1": {"Vzz_1e21_V_per_m2": 5.24, "asymmetry": 0.28}, "Y2": {"Vzz_1e21_V_per_m2": 3.58, "asymmetry": 0.68}, "Y3": {"Vzz_1e21_V_per_m2": 2.6, "asymmetry": 0.93}, "Ni": {"Vzz_1e21_V_per_m2": -2.11, "asymmetry": 0.08, "isotope": "61Ni", "quadrupole_coupling_size_MHz": 8.27, "highest_NQR_line_MHz": 4.14}, "Ir": {"Vzz_1e21_V_per_m2": 18.4, "asymmetry": 0.48, "Vzz_axis": "along b", "isotope": "191Ir", "quadrupole_coupling_size_MHz": 363, "highest_NQR_line_MHz": 189}}}, "ground_state": {"method": "r²SCAN", "program": "our DFT code", "energy_above_hull_meV_per_atom": 32, "magnetic_order": "none"}, "notes_on_the_results": {"notes": ["By Löwdin's projections in our DFT code, Ir's d orbitals hold 8.20 electrons, and dxy + dx²−y² − (dxz + dyz)/2 − dz² is −0.03, with z along the axis of Vzz. These counts move charge from anions to cations, so they compare only between sites with like neighbours, and to about 0.03 electron. A positive imbalance makes Vzz more positive, but uneven p orbitals, which aren't counted, often outweigh it.", "The gradient at Ir is less sure than the known error says.", "The gradient at Ni is less sure than the known error says. In our repeats of gradients over 0.3 × 10²¹ V/m² that passed our other checks, our DFT code's and VASP's sizes differed by over a quarter at 17 of 48 sites of Ni, against 4% of the sites of most other elements.", "At Y1, Y2, Y3 and Ni, a coarser mesh of k-points may change the gradient by up to a quarter, or by 0.04 × 10²¹ V/m² where it is small.", "Where the asymmetry is near 1, Vzz's sign and axis say little."]}, "run_times": {"this_property": ["Our DFT code, r²SCAN single point with electric field gradients (10 atoms, 2,187 k-points): 1.9 min on 16 vCPUs (Intel Xeon).", "Our DFT code, r²SCAN single point with electric field gradients on a coarser k-mesh as a check (10 atoms, 972 k-points): 2.3 min on 4 vCPUs (Intel Xeon).", "Our DFT code, r²SCAN single point (10 atoms, 480 k-points): 21 s on 16 vCPUs (AMD EPYC).", "Together these used 45 vCPU-minutes."]}}